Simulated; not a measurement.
{"film": "amorphous InGaZnO₄ of low density (5.53 g/cm³)", "defect": "an added H₂ molecule", "series": "H₂ molecules in amorphous InGaZnO₄ of low density (5.53 g/cm³), from site to site", "method": "Plane-wave PAW DFT in our DFT code, at the one k-point (¼, ¼, ¼) and at the film's own fixed lattice. r²SCAN found the structures, with the middle of a smooth cutoff at 330 eV in the searches and then at 540 eV. HSE06, DD-PBE0 and HISS are single points at those structures, at 510 eV. DD-PBE0 has 1/ε∞ = 0.292 of exact exchange, by the film's calculated ε∞, and HISS is a double range-separated hybrid. An even number of electrons was relaxed without spin, and then tested for a lower magnetic state in r²SCAN, but in the hybrids only at saddles with a narrow gap. \"HSE06, relaxed\" is no single point, but has each structure converged again in HSE06. At each charge DFT relaxed starting structures about the site, and for a full shell that stayed there a learned potential proposed more. The lowest form at the site was taken, which needn't be the lowest in the cell. Where hops were searched, it then settled, step by step, into any lower minimum that it reaches with its electrons kept, either over less than 0.2 eV or, if that minimum is no hop away, by a way no higher than its lowest hop. Values are for the settled form unless they say otherwise. Only intact H₂ was searched, and a split pair may lie lower. Its turning is treated as a harmonic vibration, which is crude in a wide void. A formation energy has the Fermi level at the conduction edge, counts O from ½O₂ and H from ½H₂ at rest, and has Kumagai and Oba's correction for a charge's images. A level (q/q′) is the Fermi level at which those charges tie. Levels are counted from the same method's conduction edge in the perfect cell, with its atoms at rest, so a negative one is in the gap and a positive one in the band. That edge is at Γ, from a 2×2×2 mesh. Electrons that spread over more than a quarter of the atoms are the band's, and give no value. Atoms' shares and charges, lengths and harmonic wavenumbers are r²SCAN's. A free energy adds the ideal gas and three modes for each atom that comes or goes, and no other change in the film's vibrations or edges. To see whether the glass itself had relaxed, each full shell's form was undone, with any missing O put back in the best of up to 25 holes. A form one hop away wasn't, and may include such a gain. It's the end of one of the lowest few hops, and others may end lower. In, Ga and Zn count as bonded to O within 2.65, 2.35 and 2.5 Å, and to H within 2.45, 2.2 and 2.25. A bond to O is broken or made if it passes that by 0.15 Å on both sides. Coordinates are in Å from the O, the vacant site, the H or the middle of two H.", "film's_making": "The film is modelled by 8 cubic, periodic and stoichiometric cells of 168 atoms, with no surface and no hydrogen of their own. A learned potential cooled each from a melt, at 10 K/ps from 1,900 to 700 K, in a swollen box that it then released, which left it less dense, with wider voids. r²SCAN relaxed the cells to zero pressure, though a cube keeps a shear stress of about 1 GPa, and aged them: it put a vacancy (neutral, and +2) or a proton at each O, or a hydride beside each metal atom, relaxed, undid that and relaxed again, and kept any form that was over 0.04 eV lower with no O–O or metal–metal bond. A wider search can still find lower ones. A sputtered or ALD film isn't made so, and its structure may differ.", "known_errors": "At 34 sites r²SCAN's search was repeated with twice the effort and another seed. Of their 60 forms, 49 kept their energy within 0.05 eV. Seven came out lower, by up to 0.4 eV (about 30% of r²SCAN's gap), and four higher, by up to 0.75. Forms in five compositions were relaxed again in cells eight times as large, in r²SCAN at the lower cutoff and with no new search. Some bare vacancies then gave their electrons to the band, and fell by 0.4 to 1.5 eV (30% of r²SCAN's gap or more), so the small cell can hold forms that a film wouldn't. They were all three neutral ones whose filled level lay within 0.3 eV of the conduction edge, three of 13 from there to 0.7, and seven of nine at +1 within 0.6, but none of 13 deeper forms. With electrons kept at the defect, 39 levels moved by 0.05 eV (root mean square; 4% of that gap), and 81 formation energies by 0.06, but 20 others, in which more than five atoms move over 0.5 Å, by 0.18 (15%). At the same structures, 16 r²SCAN levels differed in VASP by 0.04 eV, and 40 formation energies by 0.07 (root mean squares; 3 and 5% of the gap). From each method's conduction edge, 29 levels lay on average 0.57 eV higher in r²SCAN than in the RPA with G₀W₀'s edge, and 0.40 higher in HSE06 (19 and 14% of G₀W₀'s gap). DD-PBE0's and HISS's differed from the RPA's by 2 and 5% of it (root mean squares), though their gaps are 17% wider.", "lab_check": "We found no measured energy of H₂ in such a film, so that is unchecked. In crystalline ZnO, r²SCAN's harmonic H–H stretch was 1.4% under the one that measured lines imply.", "cell": {"atoms": "In24 Ga24 Zn24 O96", "side_Å": 13.16, "film's_density_g/cm³": 5.53}, "site": "cell 4, site 140, an O that was chosen beside its cell's widest void", "cell's_gap_eV": {"r²SCAN": 1.46, "HSE06": 2.6, "DD-PBE0": 3.71, "HISS": 3.5, "HSE06, relaxed": 2.68}, "charges": [{"charge": "0", "starting_structures": "33, of which 4 went to another place or bonding", "hydrogen_is": "H₂", "hydrogen": [{"nearest_O_Å": 2.4, "other_H_Å": 0.745, "Bader_charge_e": 0.02}, {"nearest_O_Å": 2.622, "other_H_Å": 0.745, "Bader_charge_e": -0.03}], "from_the_chosen_site_Å": 3.0, "film's_change": {"furthest_move": "O by 0.06 Å"}, "atoms_within_3.5_Å_xyz": "H -0.14 -0.13 0.32; H 0.14 0.13 -0.32; O -0.23 -0.80 2.62; O 2.76 0.15 -0.27; O -1.26 0.27 -2.65; O -2.94 0.45 -0.37; O -1.02 -2.58 -1.19; Zn -2.14 -1.20 -1.81; Zn -1.97 1.72 -1.56; O -1.04 2.21 1.96; Zn 0.21 1.18 2.97; Ga 2.62 1.87 0.43; Zn -2.59 1.43 1.33; O 1.38 3.02 -0.29; O 2.00 1.65 2.19", "H's_wavenumbers_cm⁻¹": [4356, 379, 311, 278, 236, 210], "formation_energy_eV": {"r²SCAN": 0.02, "HSE06": 0.11, "DD-PBE0": 0.1, "HISS": 0.07, "HSE06, relaxed": 0.12}, "to_add_for_a_free_energy_eV": {"for its H, against 0.05 bar of H₂": {"100 °C": 0.53, "250 °C": 0.71, "400 °C": 0.89}}}], "note_on_the_runs": "A run of rough relaxations has up to four, with the time of all and the steps of the longest.", "run_times": ["rough r²SCAN relaxations of a search, in our DFT code, 11 runs (168 to 170 atoms): 43 to 756 s each on 8 vCPUs (AMD EPYC).", "relaxations with a learned potential, and not DFT (170 atoms): 3 s on one shared H100.", "r²SCAN relaxation and single point, in our DFT code, 2 runs (168 to 170 atoms): 289 to 310 s each on 8 vCPUs (AMD EPYC).", "single points in HSE06, DD-PBE0, HISS, with the search for lower states, in our DFT code, 2 runs (168 to 170 atoms): 48 to 56 s each on one H200.", "HSE06 relaxation and single point, in our DFT code, 2 runs (168 to 170 atoms): 23 to 26 s each on one H200.", "r²SCAN force constants by finite differences, in our DFT code (170 atoms): 536 s on 8 vCPUs (AMD EPYC).", "the molecule H₂ in each method, in our DFT code (2 atoms): 53 s on one H200.", "single points in r²SCAN, HSE06, DD-PBE0, HISS, with the search for lower states, in our DFT code (168 atoms): 142 s on one H200.", "single points in HSE06, with the search for lower states, in our DFT code (168 atoms): 42 s on one H200."]}